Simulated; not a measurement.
{"formula": "Yb3Cu4Ge4", "space_group": "Immm", "property": "Bader charges", "method": {"name": "r²SCAN, with Bader's analysis of the density", "program": "our DFT code", "known_error": "In our tests on over 100 crystals, our DFT code's and VASP's mean charges of an element differed by 0.01 e in the median, and by about 0.3 e at most, in perchlorates, where our DFT code's match a calculation with all the electrons."}, "notes": ["Sites are numbered by element in the order of the structure's list, and are given only where an element's atoms differ by 0.05 e or more.", "A Bader charge is not an oxidation state: in a salt it's usually smaller, and in an alloy it also counts how the atoms share the space.", "Our own script averages the atoms' charges, and gives any maximum of the density on a bond between two like atoms of a non-metal or metalloid to those atoms.", "Electrons between the atoms, as in an electride, count as an atom's unless the density has a maximum there.", "The values leave out spin–orbit coupling.", "The remaining notes are on the crystal's structure and ground state.", "r²SCAN binds trivalent Yb too weakly, by about 0.6 eV for each Yb atom beyond its usual error, and divalent YbCl₂ by 0.4, in our tests against measurement. It also puts Yb's filled 4f levels too high, which narrows the gap of a compound of divalent Yb or closes it."], "caution": "The crystal's structure or ground state is in some doubt; see the notes after the results.", "structure": {"cell": {"a": 4.177, "b": 6.644, "c": 13.774}, "sites": [["Yb", "2a", 0, 0, 0], ["Yb", "4j", 0.5, 0, 0.3707], ["Cu", "8l", 0, 0.3117, 0.3306], ["Ge", "4h", 0, 0.1881, 0.5], ["Ge", "4i", 0, 0, 0.2182]], "relaxed_in": "r²SCAN", "starting_structure": "a calculated one from the Materials Project"}, "values": {"mean_charges_e": {"Yb": 1.44, "Cu": -0.22, "Ge": -0.86}, "charges_of_unlike_sites_e": {"Ge1": -1.04, "Ge2": -0.69}, "mean_basin_volumes_Å3": {"Yb": 15.4, "Cu": 14.8, "Ge": 21.5}}, "ground_state": {"method": "r²SCAN", "program": "our DFT code", "energy_above_hull_meV_per_atom": 6, "magnetic_order": "ferromagnetic", "kind_of_order_is_decided_in_this_method": false}, "notes_on_the_results": {"notes": ["The remaining notes are on the crystal's structure and ground state.", "The magnetic order is undecided, since the lowest states are too close to rank with confidence. DFT often gives a metal weak moments that the real one lacks, so this one's may not be real.", "Spin–orbit coupling takes the ground state's density of states at the Fermi level from 1.28 to 1.62 per eV per atom. So large a change may come from a sharp peak, and is then unreliable."]}, "run_times": {"this_property": ["Our DFT code, r²SCAN single point with Bader charges (11 atoms, 480 k-points, spin-polarised): 8.0 min on 16 vCPUs (AMD EPYC)."]}}